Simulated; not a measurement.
{"formula": "NaHF2", "space_group": "R-3m", "property": "effective masses", "method": {"name": "r²SCAN without spin–orbit coupling or phonons, as the bare bands' conductivity masses, averaged over each edge's carriers at 300 K", "program": "The DFT code and BoltzTraP2 26.3.1", "known_error": "We have no test on bands as narrow as its holes', whose masses depend strongly on the functional, and whose real carriers often hop as small polarons, while in our tests the electrons' masses of 12 semiconductors were 8% off HSE06's."}, "notes": ["A carrier's mass is the harmonic mean over directions.", "The distance to the next band is the least at one k-point, among the states within 0.1 eV of the edge.", "Coordinates of k are in the reciprocal axes of the conventional cell.", "The remaining notes are on the crystal's structure and ground state.", "The gap of a halide in r²SCAN is typically 25 to 35% too narrow, by our tests."], "caution": "Some of these results are doubtful; see the notes after them.", "values": {"electron_mass_mₑ": 0.63, "electron_masses_by_direction_mₑ": {"in the ab plane": 0.63, "along c": 0.63}, "electron_density_of_states_mass_mₑ": 0.63, "effective_density_of_conduction_states_at_300_K_per_cm3": 1.2e+19, "conduction_bottom_at": "Γ", "distance_to_the_next_conduction_band_eV": "over 5", "hole_mass_mₑ": 5.8, "hole_masses_by_direction_mₑ": {"in the ab plane": 9.1, "along c": 3.4}, "hole_density_of_states_mass_mₑ": 13, "effective_density_of_valence_states_at_300_K_per_cm3": 1.1e+21, "valence_top_at": "zone-boundary point k = (0, 0, 1.5)", "distance_to_the_next_valence_band_eV": 0.0}, "structure": {"cell": {"a": 3.427, "c": 13.712}, "sites": [["Na", "3a", 0, 0, 0], ["H", "3b", 0, 0, 0.5], ["F", "6c", 0, 0, 0.4172]], "relaxed_in": "r²SCAN", "starting_structure": "a measured one, of the deuterated compound, from the Crystallography Open Database"}, "ground_state": {"method": "r²SCAN", "program": "dft", "energy_above_hull_meV_per_atom": 0, "magnetic_order": "none"}, "notes_on_the_results": {"notes": ["Electrons, whose edge lies at Γ: 0.63 mₑ in the ab plane and 0.63 along c, with a harmonic mean of 0.63. Their density-of-states mass, with all bands and valleys, is 0.63 mₑ. At the edge's own wavevector, the next band lies 6.53 eV higher. Among the states within 0.1 eV of the edge, that vertical distance falls to about 6.06 eV.", "Two bands meet at the valence top.", "HSE06 puts the valence top at Γ, so the holes' masses may differ from these."]}, "run_times": {"this_property": ["r²SCAN single point with band energies, 5 runs (4 atoms, 196 k-points): from 5 s (bands at 132 k-points) to 6 s (bands at 320 k-points) on 4 vCPUs (AMD EPYC), summing to 26 s.", "BoltzTraP2, band interpolation and Boltzmann transport (4 atoms, 4 bands, 653 irreducible k-points): 15 s on 4 vCPUs (Intel Xeon).", "Together these used 2.7 vCPU-minutes."]}}